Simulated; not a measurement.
{"formula": "Ba3Ga3TaSi2O14", "space_group": "P321", "property": "dielectric response", "method": {"name": "r²SCAN perturbation theory, at 0 K", "program": "dft", "known_error": "In our tests against measurements, in r²SCAN, electronic permittivities under 5, in transition metals' compounds, were typically 10% off (4 crystals), and static ones under 20 were 4% off (85, mostly measured at room temperature)."}, "notes": ["The indices and the reflectance, at normal incidence, hold well below the gap and above the vibrations, and the polarisability is by Clausius and Mossotti's relation. A single permittivity is a mean over directions, and the single index and the reflectance follow from the mean electronic permittivity. The principal indices are listed lowest first, and the birefringence is their spread.", "Tensors have x along a and y in the plane of a and b, and a Born tensor is that of the atom at its site's listed position, with a row for each direction of the field. An element's sites are numbered in the structure's order.", "The listed frequencies are harmonic, at Γ and transverse, with each degenerate set given once. Stability away from Γ wasn't calculated.", "The static permittivity is for a cell that keeps its shape, so it leaves out any part from a piezoelectric strain.", "The values leave out spin–orbit coupling.", "The remaining notes are on the crystal's structure and ground state.", "In a wide-gap oxide of Ti, V, Nb, Ta, Mo or W, the gap in r²SCAN is typically 0 to 15% below the measured edge of absorption, by our tests."], "values": {"static_permittivity": 11.9, "electronic_permittivity": 3.31, "ionic_permittivity": 8.59, "refractive_index": 1.82, "principal_refractive_indices": [1.804, 1.804, 1.849], "birefringence": 0.044, "reflectance_below_the_gap": 0.084, "electronic_polarisability_Å3_per_formula_unit": 34.1, "static_permittivity_tensor": [[11.4, 0, 0], [0, 11.4, 0], [0, 0, 12.9]], "electronic_permittivity_tensor": [[3.26, 0, 0], [0, 3.26, 0], [0, 0, 3.42]], "born_charges_e": [{"site": "Ba", "mean": 2.71, "tensor": [[2.96, 0, 0], [0, 2.71, -0.04], [0, -0.07, 2.45]]}, {"site": "Ga", "mean": 3.02, "tensor": [[3.17, 0, 0], [0, 2.56, 0.27], [0, -0.3, 3.33]]}, {"site": "Ta", "mean": 6.13, "tensor": [[5.61, 0, 0], [0, 5.61, 0], [0, 0, 7.17]]}, {"site": "Si", "mean": 3.16, "tensor": [[3.21, 0, 0], [0, 3.21, 0], [0, 0, 3.06]]}, {"site": "O1", "mean": -1.93, "tensor": [[-1.78, 0.02, 0], [-0.02, -1.78, 0], [0, 0, -2.25]]}, {"site": "O2", "mean": -2.27, "tensor": [[-1.56, 0, 0.41], [-0.03, -2.6, 0.9], [0.45, 0.99, -2.64]]}, {"site": "O3", "mean": -2.02, "tensor": [[-2.79, 0.26, -0.12], [0.31, -1.57, -0.09], [-0.11, -0.09, -1.72]]}], "infrared_active_frequencies_cm-1": [81, 86, 87, 94, 108, 127, 129, 145, 151, 176, 196, 226, 226, 240, 250, 278, 288, 302, 318, 407, 424, 458, 473, 485, 523, 562, 573, 627, 672, 692, 870, 889, 929, 986], "permittivity_that_each_adds": [1.0, 0.0, 0.01, 0.03, 0.94, 0.08, 0.64, 0.02, 0.6, 1.15, 0.66, 0.79, 0.02, 0.08, 0.0, 0.01, 0.31, 0.21, 0.18, 0.24, 0.44, 0.0, 0.01, 0.12, 0.02, 0.01, 0.26, 0.24, 0.22, 0.02, 0.15, 0.0, 0.05, 0.07], "other_optical_frequencies_cm-1": [97, 190, 202, 230, 330, 509, 577, 819, 894, 998], "highest_polar_longitudinal_frequency_cm-1": 1028}, "structure": {"cell": {"a": 8.538, "c": 5.195}, "sites": [["Ba", "3e", 0.4311, 0, 0], ["Ga", "3f", 0.7441, 0, 0.5], ["Ta", "1a", 0, 0, 0], ["Si", "2d", "1/3", "2/3", 0.4808], ["O", "2d", "1/3", "2/3", 0.7878], ["O", "6g", 0.1074, 0.2171, 0.7741], ["O", "6g", 0.176, 0.7014, 0.3553]], "relaxed_in": "r²SCAN", "starting_structure": "a measured one from the Crystallography Open Database"}, "ground_state": {"method": "r²SCAN", "program": "dft", "energy_above_hull_meV_per_atom": 0, "magnetic_order": "none"}, "notes_on_the_results": {"notes": ["Of the 8.59 that the ions add to the mean permittivity, 1.15 comes from the vibration at 176 cm⁻¹ (kinetic energy 46% O and 41% Ga), 1.00 from that at 81 cm⁻¹ (43% O, 38% Ba and 11% Ta) and 0.94 from that at 108 cm⁻¹ (39% O, 37% Ga and 20% Ba). The polar vibrations' mean frequency, weighted by what each adds and taken over inverse squares, is 147 cm⁻¹.", "The lowest optical vibration's kinetic energy is 43% O, 38% Ba and 11% Ta, and the highest one's 57% O and 43% Si."]}, "run_times": {"this_property": ["r²SCAN DFPT Γ-point phonons, permittivity and Born charges with their ground state (23 atoms, 36 k-points, further k-points of its own for the field's response): 76 s on 16 vCPUs (AMD EPYC)."]}}